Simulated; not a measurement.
{"title": "Electromigration: the electrons' wind on dissolved Ge as it jumps into a vacancy of Ru", "method": "Plane-wave PAW DFT, at 570 eV with a Fermi–Dirac smearing of 0.1 eV and no spin–orbit coupling, in a cell of 72 sites at the cold lattice. r²SCAN relaxed this named jump's ends, from shaken starts, and its path, by a nudged elastic band of five images, and searched its start and top for lower electronic states. Other routes through the crystal weren't searched here. On a spline through that band, and with no further relaxation, 9 images (half of them by symmetry) gave self-consistent Hamiltonians on 6×6×6 k-points, which the program projected on s, p and d orbitals on 2×2×2. The highest energy is that of a parabola through the top three. The wind is from our own script, and not from that program. It sets each Hamiltonian into the infinite crystal, solves for the scattered waves at the Fermi level (broadened by 0.06 eV) to all orders, fills them as a current would with one relaxation time for all, and sums their work on the atom and its yielding neighbours. Between images it interpolates the Hamiltonians by a cubic, and takes more points of that wherever the force peaks. PBEsol, RPBE and LAK take the same path, scaled to each one's own volume of the crystal, and start from the same spin state. This is a jump in the bulk, whereas atoms in a thin line mostly move along its boundaries and faces. LAK's energies aren't given.", "our tests": "From cells of 64 sites to ones of 108 or 125, r²SCAN's K changed by 1 to 11% for the own atoms of Al, Cu and Mo, by 9 µΩ·cm (over half of a value near zero) for Rh's, and by 40% for Ni in NiAl. From about 100 sites to twice as many, it changed by 7% for that jump and by 4% for one of Al in CuAl2. Twice as many images changed it by 2% or less for Mn in Cu and Nb in Al3Nb, by 3 and 12 µΩ·cm (17% and nearly all, of values near zero) for Ir in IrAl and Rh in RhSi, and by 6 to 48% for Co in Cu, Rh, Ir, W and Co2Si, whose electronic state seems to switch on the way. A band of 11 images changed it by at most 5% in five crooked jumps, and twice the broadening raised Mo's by 11%. On unrelaxed jumps in PBEsol, a rough second route through the program's own linear response gave the force at the top within about 15% in Cu and Al and 35% in Mo. The single relaxation time is untested, and matters most where electrons and holes nearly cancel.", "lab check": "This method missed its lab check. Against 14 firmly measured effective charges times resistivities, nearly all in noble or simple metals, the main method had the wrong sign in 1 (sodium, whose cold cell distorted), and erred by a factor of 1.7 on average, with a wrong sign counted as tenfold. Against 14 less certain ones it had the wrong sign in 4, and the factor was 3.3. In transition metals its sign was wrong in 3 of 4. Most measurements include the direct force, and laboratories differ severalfold. We found none for Ru, Mo, Rh, Ir, W or a compound.", "host": {"formula": "Ru", "structure": "hcp", "space group": "P6_3/mmc (194)", "a, b and c in r²SCAN, Å": [2.705, 2.705, 4.264]}, "jump": {"sites": "from the Ru site to another", "length, Å": 2.64, "in units of a, b and c": [0.33, 0.67, 0.5], "its path, in r²SCAN": "With its copies this jump leads through the whole crystal."}, "result": {"about": "K is the current's work over the whole jump, divided by the jump's length, the charge e and the current density. It's negative where the atom is pushed along the electrons' flow, towards the anode, and K over the metal's resistivity is the wind's part of this jump's effective charge Z*. The field's direct force isn't in it. An element's measured Z* combines all the jumps that carry it through the crystal, and a solute's also has the flow of vacancies around it.", "the wind's coefficient K, in µΩ·cm, for a current along the jump": {"r²SCAN": 86, "PBEsol": 86, "RPBE": 88, "LAK": 85}, "K with the Fermi level 0.05 eV lower and higher, in r²SCAN": [87, 84], "direction": "As calculated, with the current along the jump, the wind pushes it against the electrons' flow in each method, and their range is 3% of their mean. K's real sign may be the opposite, since this method often had the wrong sign against the few, uncertain measurements in transition metals.", "K for other currents, over the jump's length in their direction, in r²SCAN": {"along c": 103, "across c": 53}, "the size of its mean force at 10 MA/cm², in r²SCAN, eV/µm": 0.086, "the highest energy over the start, with no current, eV": {"r²SCAN": 0.57, "PBEsol": 0.59, "RPBE": 0.49}, "rates": {"about": "The common logarithm of (kT/h) exp(−E/kT), per second, for this jump once the vacancy is there, with the highest energy as E. The prefactor is assumed, so it may be a power of ten or two off. In our tests, larger cells changed such barriers by up to 7%, or by up to about 2.5 powers of ten at 105 °C.", "105 °C": {"r²SCAN": 5.3, "PBEsol": 5.0, "RPBE": 6.4}, "400 °C": {"r²SCAN": 8.9, "PBEsol": 8.7, "RPBE": 9.5}}}, "along the path, in r²SCAN": {"the atom's progress along the jump at each image, Å": [0.1, 0.39, 0.7, 1.01, 1.32, 1.63, 1.95, 2.25, 2.55], "energy at each image, eV": [0.0, 0.12, 0.34, 0.51, 0.57, 0.51, 0.34, 0.12, 0.0], "K in each stretch between images, µΩ·cm": [208, 125, 43, -1, -1, 43, 125, 208], "its nearest atoms in r²SCAN, Å": {"at the start": ["2 Ru at 2.61", "2 Ru at 2.65", "3 Ru at 2.71", "2 Ru at 2.73", "1 Ru at 2.77", "1 Ru at 2.78"], "at the top": ["4 Ru at 2.41"]}, "the whole defect's resistivity, µΩ·cm per at.%": {"by our script, with Ziman's formula, along the jump": {"at the start": 10.9, "at the middle image": 11.1}, "at the start, as a mean over directions": {"by that formula": 12.2, "by the program's own solver, in r²SCAN": 12.1}}}, "series": ["The electrons' wind on dissolved Ge in conductors for wiring", "The electrons' wind on atoms that jump 2.64 Å into a vacancy of Ru"], "structures, in r²SCAN": {"crystal": {"primitive vectors, Å": [[2.7045, 0.0, 0.0], [-1.3523, 2.3422, 0.0], [0.0, 0.0, 4.2635]], "atoms, Å": ["Ru 0 1.5615 1.0659", "Ru 1.3523 0.7807 3.1976"], "supercell, in primitive vectors": [[2, 4, 0], [-4, -2, 0], [0, 0, 3]]}, "the jump's two sites, Å": [[0.0, 1.5615, 1.0659], [0.0, 3.1229, 3.1976]], "the atom and its nearest at the start, from its first site": ["Ge 0 0.055 0.078", "Ru -1.347 -0.766 2.161", "Ru 1.346 -0.766 2.161", "Ru 1.336 2.341 0.006", "Ru -1.336 2.341 0.006", "Ru 0 1.562 -2.169", "Ru -2.713 0.017 0.013", "Ru 2.713 0.017 0.013", "Ru -1.345 -0.781 -2.148", "Ru 1.344 -0.781 -2.148", "Ru 1.352 -2.367 0", "Ru -1.352 -2.367 0", "Ru 2.702 1.57 2.141", "Ru -2.703 1.569 2.141", "Ru 0 -3.124 2.139", "Ru -2.701 1.563 -2.119", "Ru 2.701 1.563 -2.12", "Ru 0 -3.129 -2.125", "Ru 0 0.032 4.271", "Ru 0 -0.001 -4.254"], "the atom and its nearest at the top, from its first site": ["Ge 0 0.781 1.066", "Ru 1.397 2.395 -0.053", "Ru -1.397 -0.833 2.185", "Ru 1.397 -0.833 2.185", "Ru -1.397 2.395 -0.053", "Ru -2.689 0.012 -0.008", "Ru 2.689 1.549 2.14", "Ru -2.689 1.549 2.14", "Ru 2.689 0.012 -0.008", "Ru 0 0.017 4.284", "Ru 0 1.545 -2.152", "Ru 1.349 -2.344 -0.009", "Ru -1.349 3.906 2.141", "Ru 1.349 3.906 2.141", "Ru -1.349 -2.344 -0.009", "Ru -1.321 -0.766 -2.133", "Ru 1.321 -0.766 -2.133", "Ru 1.321 2.328 4.265", "Ru -1.321 2.328 4.265", "Ru 0 4.68 0.005", "Ru 0 -3.118 2.127"]}, "run_times": ["r²SCAN relaxation of the perfect crystal (2 atoms): 9 s on 8 vCPUs (AMD EPYC).", "r²SCAN relaxations and nudged elastic band in the DFT code (71 atoms): 4,470 s on 16 vCPUs (Intel Xeon 6975P-C).", "r²SCAN single points along a jump, with their models in local orbitals, in the DFT code (71 atoms): 1,650 s on 16 vCPUs (AMD EPYC).", "PBEsol stresses of the perfect crystal, for its volume, in the DFT code (2 atoms): 14 s on 8 vCPUs (AMD EPYC).", "PBEsol single points along a jump, with their models in local orbitals, in the DFT code (71 atoms): 1,644 s on 16 vCPUs (Intel Xeon).", "RPBE stresses of the perfect crystal, for its volume, in the DFT code (2 atoms): 15 s on 8 vCPUs (AMD EPYC).", "RPBE single points along a jump, with their models in local orbitals, in the DFT code (71 atoms): 2,293 s on 16 vCPUs (Intel Xeon 6975P-C).", "LAK stresses of the perfect crystal, for its volume, in the DFT code (2 atoms): 19 s on 8 vCPUs (AMD EPYC).", "LAK single points along a jump, with their models in local orbitals, in the DFT code (71 atoms): 2,726 s on 16 vCPUs (Intel Xeon 6975P-C).", "r²SCAN residual resistivity in the DFT code (71 atoms): 575 s on 16 vCPUs (Intel Xeon)."]}